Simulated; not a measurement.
{"formula": "Sn2TaSe6", "space_group": "C2/m", "property": "Bader charges", "method": {"name": "r²SCAN+rVV10, with Bader's analysis of the density", "program": "our DFT code", "known_error": "In our tests on over 100 crystals, our DFT code's and VASP's mean charges of an element differed by 0.01 e in the median, and by about 0.3 e at most, in perchlorates, where our DFT code's match a calculation with all the electrons."}, "notes": ["Sites are numbered by element in the order of the structure's list, and are given only where an element's atoms differ by 0.05 e or more.", "A Bader charge is not an oxidation state: in a salt it's usually smaller, and in an alloy it also counts how the atoms share the space.", "Our own script averages the atoms' charges, and gives any maximum of the density on a bond between two like atoms of a non-metal or metalloid to those atoms.", "Electrons between the atoms, as in an electride, count as an atom's unless the density has a maximum there.", "The values leave out spin–orbit coupling."], "values": {"mean_charges_e": {"Sn": 1.3, "Ta": 1.9, "Se": -0.75}, "charges_of_unlike_sites_e": {"Se1": -0.74, "Se2": -0.68, "Se3": -0.82}, "mean_basin_volumes_Å3": {"Sn": 17.1, "Ta": 13.7, "Se": 30.9}}, "structure": {"cell": {"a": 16.972, "b": 3.697, "c": 7.62, "beta": 102.41}, "sites": [["Sn", "4i", 0.333, 0, 0.6619], ["Ta", "2a", 0, 0, 0], ["Se", "4i", 0.1557, 0, 0.0694], ["Se", "4i", 0.1681, 0, 0.5939], ["Se", "4i", 0.5009, 0, 0.758]], "relaxed_in": "r²SCAN+rVV10", "starting_structure": "a calculated one from the Alexandria database"}, "ground_state": {"method": "r²SCAN+rVV10", "program": "our DFT code", "energy_above_hull_meV_per_atom": 43, "magnetic_order": "none"}, "run_times": {"this_property": ["Our DFT code, r²SCAN+rVV10 single point with Bader charges (9 atoms, 450 k-points): 23 s on 16 vCPUs (AMD EPYC)."]}}